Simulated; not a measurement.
{"formula": "InAlP2", "space_group": "I-42d", "property": "point defect", "of": {"defect": "V on In's site"}, "method": {"name": "HSE06 supercell at one k-point, with the atoms held where r²SCAN left them after a search in PBEsol, and corrected for its size", "program": "VASP 6.6.1, with our DFT code for the band gap and the permittivities, and pydefect 0.10.1 for the correction", "known_error": "Twelve levels of V to Ni in five semiconductors, none an oxide or halide, lay 0.2 eV too near the valence band on average and up to 0.75."}, "notes": ["Charges from +2 to −4 were calculated, in a supercell of 48 atoms whose images lie 10.6 Å apart. There, at one mean-value k-point, away from Γ, VASP relaxed 33 defect structures with PBEsol, and then, with r²SCAN, the best at each charge that the defect held. A relaxation stops, often at its first step in the second functional, once it is predicted to gain under 4 meV more in the first or 8 meV in the second, and that gain is counted. One that runs out of steps may have up to 50 meV left. The size correction (after Kumagai and Oba) uses a static permittivity of 10.9 to 11.1 by axis.", "Where V has a partly filled d or f shell, its levels are less sure, since its structures and spins are r²SCAN's, and a hybrid too can misplace such a shell.", "Only the nearest neighbours are listed, so longer bonds may be left out.", "The remaining notes are on the crystal's structure and ground state.", "The gap in r²SCAN is typically 20 to 30% too narrow, by our tests."], "structure": {"cell": {"a": 5.691, "c": 11.327}, "sites": [["In", "4a", 0, 0, 0], ["Al", "4b", 0, 0, 0.5], ["P", "8d", 0.2773, 0.25, 0.125]], "relaxed_in": "r²SCAN", "starting_structure": "a calculated one from the Alexandria database"}, "values": {"host_band_gap_eV": 2.36, "stable_charges": [0, -1], "transition_levels": [{"charges": "0/-1", "above_valence_band_eV": 1.75, "below_conduction_band_eV": 0.6}]}, "ground_state": {"method": "r²SCAN", "program": "our DFT code", "energy_above_hull_meV_per_atom": 0, "magnetic_order": "none"}, "notes_on_the_results": {"notes": ["VASP then ran HSE06 on five of the defect's structures and on the perfect cell, with the atoms held. Those are the states that were stable in r²SCAN or might become so, and the hybrid hasn't tested any other charge. The valence-band top is the perfect cell's highest level, moved by r²SCAN's step from its k-point to the true top, and the gap of 2.4 eV is HSE06's by our DFT code.", "As the Fermi level rises through the gap, the defect's charge goes from 0 to −1. (0/−1) lies 1.75 eV above the valence-band top and 0.60 eV below the conduction-band bottom. No positive state was found to be stable in the gap (though the crossing (+1/0) lies only 0.05 eV inside the valence band).", "Counting from the valence-band top, the study from r²SCAN's energies, in the same gap, has (+1/0) at 0.28 eV; (0/−1) at 1.91 eV.", "At a charge of 0, with two unpaired electrons and 89% of the atoms' spin on one V, it has 4 P at 2.42 Å, where In had 4 P at 2.55 Å. At a charge of −1, with three unpaired electrons and 91% of the atoms' spin on one V, it has 4 P at 2.45 Å, where In had 4 P at 2.55 Å."]}, "run_times": {"this_property": ["Our DFT code, r²SCAN single point (8 atoms, 75 k-points): 5 s on 4 vCPUs (AMD EPYC).", "Our DFT code, HSE06 single point with band energies (8 atoms, 75 k-points, bands at 3 k-points): 38 s on 16 vCPUs (AMD EPYC).", "Our DFT code, r²SCAN single point with band energies (8 atoms, 5×5×5 k-mesh, bands at 4 k-points): 6 s on 4 vCPUs (AMD EPYC).", "Our DFT code, r²SCAN DFPT Γ-point phonons, permittivity and Born charges with their ground state (8 atoms, 75 k-points, 7×7×7 k-mesh for the density and further k-points of its own for the field's response): 26 s on 16 vCPUs (AMD EPYC).", "pydefect, finite-size charge corrections, 37 runs: 2 to 3 s each on 4 vCPUs, summing to 75 s.", "Its runs, timed or not, include those on the perfect crystal, and the semilocal search for the defect's structures."]}}